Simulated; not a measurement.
{"formula": "Sc6SiAs2S3", "space_group": "C2/m", "property": "Bader charges", "method": {"name": "r²SCAN, with Bader's analysis of the density", "program": "our DFT code", "known_error": "In our tests on over 100 crystals, our DFT code's and VASP's mean charges of an element differed by 0.01 e in the median, and by about 0.3 e at most, in perchlorates, where our DFT code's match a calculation with all the electrons."}, "notes": ["Sites are numbered by element in the order of the structure's list, and are given only where an element's atoms differ by 0.05 e or more.", "A Bader charge is not an oxidation state: in a salt it's usually smaller, and in an alloy it also counts how the atoms share the space.", "Our own script averages the atoms' charges, and gives any maximum of the density on a bond between two like atoms of a non-metal or metalloid to those atoms.", "Electrons between the atoms, as in an electride, count as an atom's unless the density has a maximum there."], "values": {"mean_charges_e": {"Sc": 1.65, "Si": -1.88, "As": -1.75, "S": -1.52}, "charges_of_unlike_sites_e": {"Sc1": 1.65, "Sc2": 1.68, "Sc3": 1.63}, "mean_basin_volumes_Å3": {"Sc": 11.0, "Si": 28.8, "As": 28.7, "S": 26.1}}, "structure": {"cell": {"a": 16.523, "b": 3.778, "c": 7.584, "beta": 103.41}, "sites": [["Sc", "4i", 0.1643, 0, 0.0806], ["Sc", "4i", 0.1667, 0, 0.5832], ["Sc", "4i", 0.499, 0, 0.2459], ["Si", "2a", 0, 0, 0], ["As", "4i", 0.3333, 0, 0.6664], ["S", "2c", 0, 0, 0.5], ["S", "4i", 0.3321, 0, 0.1675]], "relaxed_in": "r²SCAN", "starting_structure": "a calculated one from the Alexandria database"}, "ground_state": {"method": "r²SCAN", "program": "our DFT code", "energy_above_hull_meV_per_atom": 18, "magnetic_order": "none"}, "run_times": {"this_property": ["Our DFT code, r²SCAN single point with Bader charges (12 atoms, 450 k-points): 17 s on 16 vCPUs (AMD EPYC)."]}}